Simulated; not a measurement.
{"film": "amorphous Sn–Zn oxide (Sn:Zn = 1:2)", "defect": "an oxygen vacancy", "series": "Oxygen vacancies in amorphous Sn–Zn oxide (Sn:Zn = 1:2), from site to site", "method": "Plane-wave PAW DFT in our DFT code, at the one k-point (¼, ¼, ¼) and at the film's own fixed lattice. r²SCAN found the structures, with the middle of a smooth cutoff at 330 eV in the searches and then at 540 eV. HSE06, DD-PBE0 and HISS are single points at those structures, at 510 eV. DD-PBE0 has 1/ε∞ = 0.269 of exact exchange, by the film's calculated ε∞, and HISS is a double range-separated hybrid. An even number of electrons was relaxed without spin, and then tested for a lower magnetic state in r²SCAN, but in the hybrids only at saddles with a narrow gap. \"HSE06, relaxed\" is no single point, but has each structure converged again in HSE06. At each charge DFT relaxed starting structures about the site, and for a full shell that stayed there a learned potential proposed more. The lowest form at the site was taken, which needn't be the lowest in the cell. Where hops were searched, it then settled, step by step, into any lower minimum that it reaches with its electrons kept, either over less than 0.2 eV or, if that minimum is no hop away, by a way no higher than its lowest hop. Values are for the settled form unless they say otherwise. A vacancy lies at that O site of the perfect film which is left over when all O are matched to those by the least movement, so it can move while trapped electrons stay on some of the same metals. An ionised one often settles at another site, and its main level then includes that move. Annealing, which wasn't done, would let an ionised one find lower sites and the glass close up further about it, and so raise its levels. Where no other start held two electrons, some moved metals or an O by 1 to 3 Å to make room for them, and how fast such a form arises is unknown. A formation energy has the Fermi level at the conduction edge, counts O from ½O₂ and H from ½H₂ at rest, and has Kumagai and Oba's correction for a charge's images. A level (q/q′) is the Fermi level at which those charges tie. Levels are counted from the same method's conduction edge in the perfect cell, with its atoms at rest, so a negative one is in the gap and a positive one in the band. That edge is at Γ, from a 2×2×2 mesh. Electrons that spread over more than a quarter of the atoms are the band's, and give no value. Atoms' shares and charges, lengths and harmonic wavenumbers are r²SCAN's. A free energy adds the ideal gas and three modes for each atom that comes or goes, and no other change in the film's vibrations or edges. To see whether the glass itself had relaxed, each full shell's form was undone, with any missing O put back in the best of up to 25 holes. A form one hop away wasn't, and may include such a gain. It's the end of one of the lowest few hops, and others may end lower. A metal counts as bonded to O and to H within 2.6 and 2.35 Å for Sn and 2.5 and 2.25 Å for Zn. A bond to O is broken or made if it passes that by 0.15 Å on both sides. Coordinates are in Å from the O, the vacant site, the H or the middle of two H.", "film's_making": "The film is modelled by 6 cubic and periodic cells of 154 atoms, with no surface and no hydrogen of their own. They're fully oxidised (Sn at +4, Zn at +2), so no cation dopes them, and they have no carriers. A learned potential cooled each from a melt, at 30 K/ps from 1,900 to 700 K, at no pressure. Its cations began mixed at random, and cells so small can't show whether they would separate. 1 more of this film's cells was dropped for beginning to crystallise. r²SCAN relaxed the cells to zero pressure, though a cube keeps a shear stress, mostly of 1 to 2 GPa, and aged them: it put a vacancy (neutral, and +2) or a proton at each O, or a hydride beside each metal atom, relaxed, undid that and relaxed again, and kept forms that were over 0.04 eV lower with no O–O or metal–metal bond. A wider search can still find lower ones. A sputtered or ALD film isn't made so, and its structure may differ.", "known_errors": "A random sample of defects was repeated, across some tens of amorphous oxides of In or Sn with various other cations. At the same structures, 34 r²SCAN levels differed in VASP by 0.03 eV, and 70 formation energies by 0.05 (root mean squares; 2 and 4% of the gap). From each method's conduction edge, 136 levels lay on average 0.53 eV higher in r²SCAN than in the RPA with G₀W₀'s edge, and 0.38 higher in HSE06 (20 and 14% of G₀W₀'s gap). DD-PBE0's and HISS's differed from the RPA's by 2 and 4% of it (root mean squares), though their gaps are 19 and 23% wider. None of those was a one-electron level, or that of a hydroxyl's own search. The following tests are of the same methods in amorphous In–Ga–Zn oxides, and not in this film. At 34 sites r²SCAN's search was repeated with twice the effort and another seed. Of their 60 forms, 49 kept their energy within 0.05 eV. Seven came out lower, by up to 0.4 eV (about 30% of r²SCAN's gap), and four higher, by up to 0.75. Forms in five compositions were relaxed again in cells eight times as large, in r²SCAN at the lower cutoff and with no new search. Some bare vacancies then gave their electrons to the band, and fell by 0.4 to 1.5 eV (30% of r²SCAN's gap or more), so the small cell can hold forms that a film wouldn't. They were all three neutral ones whose filled level lay within 0.3 eV of the conduction edge, three of 13 from there to 0.7, and seven of nine at +1 within 0.6, but none of 13 deeper forms. With electrons kept at the defect, 39 levels moved by 0.05 eV (root mean square; 4% of that gap), and 81 formation energies by 0.06, but 20 others, in which more than five atoms move over 0.5 Å, by 0.18 (15%). Where the ionised vacancy barely stays at its site, how far it settles depends on the search. ", "lab_check": "Nothing that this method gives for defects in this film has been checked against measurements. Against six measured amorphous oxides with Sn or Mg, HSE06's gaps were on average 31% too narrow, and HISS's and DD-PBE0's 12 and 15% off (root mean squares). What follows is of the same method in oxides of In, Ga and Zn alone. We found no measured thermodynamic level or formation energy of this defect in an amorphous film, so those and their trends with composition are unchecked. In crystalline ZnO, each method makes the vacancy deep, with no stable +1 charge, as is observed. Its filled level's depth there was 32% (1.0 eV) less than its absorption peak's energy in HSE06, which misses our bar of 0.8 eV, and 9 to 11% less in DD-PBE0 and HISS. With no bar set, 53 neutral vacancies' filled levels in amorphous InGaZnO₄ were compared with the mean optical depths of states in two sorts of transistor, which were put down to vacancies only by comparison with DFT. On average HSE06's were 17 and 31% too shallow, DD-PBE0's 36 and 13% too deep, and HISS's within 15%. HSE06's gap of amorphous InGaZnO₄ is 21% under measured ones, and DD-PBE0's and HISS's are 8 to 9% over.", "cell": {"atoms": "Sn22 Zn44 O88", "side_Å": 12.32, "film's_density_g/cm³": 5.98}, "site": "cell 4, site 138 (SnZn3), an O that was chosen at random, apart from its cell's others", "that_O_in_the_perfect_film": {"its_metals_(and_how_many_O_each_has)": "Zn at 1.98 Å (4 O), Sn at 2.02 Å (6 O), Zn at 2.03 Å (4 O), Zn at 2.20 Å (5 O)", "Bader_charge_e": -1.27, "electron's_potential_energy_over_the_mean_at_O_eV": -0.34, "atoms_within_3.5_Å_xyz": "O 0.00 0.00 0.00; Zn -0.60 -1.17 1.48; Sn -1.13 1.67 -0.07; Zn 0.33 -0.48 -1.95; Zn 1.90 0.27 1.07; O 0.81 -0.58 2.65; O -1.45 1.43 1.99; O -1.51 -0.44 -2.39; O 0.50 2.80 0.28; O 2.74 0.85 -0.76; O 1.95 -1.54 -1.86; O -1.17 2.28 -2.09; Zn 1.87 2.50 -1.14; O -3.12 0.97 -0.63; O -0.48 -3.12 1.36; O 1.26 0.93 -3.11"}, "cell's_gap_eV": {"r²SCAN": 1.11, "HSE06": 2.22, "DD-PBE0": 3.1, "HISS": 3.15, "HSE06, relaxed": 2.28}, "calculated_static_permittivity_in_the_correction": 14.5, "charges": [{"charge": "+2", "starting_structures": "29, of which 6 went to another place or bonding", "film's_change": {"furthest_move": "Zn by 1.57 Å", "move_over_0.5_Å": "4 Zn and 2 O", "bonds_broken": "5 Zn–O", "bonds_made": "6 Zn–O"}, "atoms_within_3.5_Å_xyz": "O 0.58 1.76 0.33; Sn -1.28 1.51 -0.40; Zn 1.92 0.21 1.07; O -1.37 -0.24 -2.12; O -1.85 1.17 1.56; O 0.79 -0.58 2.60; Zn -1.09 -0.24 2.62; O 2.81 0.64 -0.72; O 1.74 -1.60 -2.05; Zn 1.83 2.27 -1.21; Zn 0.21 -1.00 -3.10; O 1.28 0.95 -3.07; O -1.23 2.34 -2.27", "formation_energy_eV": {"r²SCAN": 3.2, "HSE06": 3.52, "DD-PBE0": 4.34, "HISS": 4.91, "HSE06, relaxed": 3.59}, "of_which_the_images'_correction_in_r²SCAN_eV": 0.39}, {"charge": "+1", "starting_structures": "3, of which 1 gave electrons to the conduction band", "trapped_electrons": {"of_the_highest_filled_level": "Sn with 5 O has 32% (and gains 0.57 e)"}, "film's_change": {"furthest_move": "Zn by 1.31 Å", "move_over_0.5_Å": "1 Zn", "bonds_broken": "1 Zn–O", "bonds_made": "2 Zn–O"}, "trapped_electrons'_Kohn–Sham_level_eV": {"r²SCAN": -0.79, "HSE06": -1.45, "DD-PBE0": -2.26, "HISS": -2.1, "HSE06, relaxed": -1.45}, "formation_energy_eV": {"r²SCAN": 3.6, "HSE06": 3.67, "DD-PBE0": 4.09, "HISS": 4.45, "HSE06, relaxed": 3.71}, "of_which_the_images'_correction_in_r²SCAN_eV": 0.11}, {"charge": "0", "starting_structures": "31", "trapped_electrons": {"of_the_highest_filled_level": "Sn with 5 O has 24% (and gains 0.90 e), Zn with 3 O has 11% (and gains 0.20 e)", "closest_of_those_metals": "Sn–Zn at 2.84 Å, against 3.28 in the perfect film"}, "film's_change": {"furthest_move": "Zn by 1.32 Å", "move_over_0.5_Å": "1 Zn", "bonds_broken": "1 Zn–O", "bonds_made": "2 Zn–O"}, "atoms_within_3.5_Å_xyz": "Sn -1.03 1.39 -0.09; Zn -0.63 -1.05 1.33; Zn 2.08 0.40 1.27; O 0.81 -0.54 2.52; O 2.55 0.81 -0.65; O 0.44 2.83 0.28; O -1.44 -0.48 -2.48; O -1.39 1.41 2.13; O 1.76 -1.54 -1.99; Zn 1.83 2.52 -1.08; O -1.20 2.26 -2.12; O -0.45 -3.04 1.31; Zn 0.27 -0.98 -3.19; O -3.26 0.87 -0.82", "trapped_electrons'_Kohn–Sham_level_eV": {"r²SCAN": -0.79, "HSE06": -1.45, "DD-PBE0": -2.25, "HISS": -2.03, "HSE06, relaxed": -1.51}, "formation_energy_eV": {"r²SCAN": 3.22, "HSE06": 2.99, "DD-PBE0": 3.03, "HISS": 3.4, "HSE06, relaxed": 2.99}}], "level_(+2/0)_from_the_conduction_edge_eV": {"r²SCAN": 0.01, "HSE06": -0.26, "DD-PBE0": -0.65, "HISS": -0.75, "HSE06, relaxed": -0.3}, "stable_charge_at_the_conduction_edge,_before_any_hop": {"r²SCAN": "+2", "HSE06": "0", "DD-PBE0": "0", "HISS": "0", "HSE06, relaxed": "0"}, "those_methods_agree_on_it": false, "levels_with_every_charge_at_the_chosen_site_eV": {"(+2/+1)": {"r²SCAN": 0.4, "HSE06": 0.15, "DD-PBE0": -0.25, "HISS": -0.45, "HSE06, relaxed": 0.12}, "(+1/0)": {"r²SCAN": -0.38, "HSE06": -0.68, "DD-PBE0": -1.06, "HISS": -1.05, "HSE06, relaxed": -0.72}}, "correlation_energy_U_there,_the_second_electron's_level_less_the_first's_eV": {"r²SCAN": -0.78, "HSE06": -0.83, "DD-PBE0": -0.81, "HISS": -0.6, "HSE06, relaxed": -0.84}, "notes": ["At charge +2, the film doesn't go back once the defect is undone, but in r²SCAN stays 0.08 eV over where it began."], "note_on_the_runs": "A run of rough relaxations has up to four, with the time of all and the steps of the longest.", "run_times": ["rough r²SCAN relaxations of a search, in our DFT code, 36 runs (153 to 154 atoms): 122 to 2,520 s each on 4 vCPUs (AMD EPYC, AMD EPYC 9755, Intel Xeon).", "relaxations with a learned potential, and not DFT, 2 runs (153 atoms): 7 to 8 s each on one shared H100.", "r²SCAN relaxation and single point, in our DFT code, 6 runs (153 to 154 atoms): 128 to 1,037 s each on 8 vCPUs (AMD EPYC, AMD EPYC 9755, Intel Xeon).", "single points in HSE06, DD-PBE0, HISS, with the search for lower states, in our DFT code, 4 runs (153 to 154 atoms): 34 to 112 s each on one H100.", "HSE06 relaxation and single point, in our DFT code, 4 runs (153 to 154 atoms): 22 to 69 s each on one H100.", "the molecule O₂ in each method, in our DFT code (2 atoms): 188 s on 8 vCPUs (Intel Xeon).", "r²SCAN force constants by finite differences, in our DFT code (154 atoms): 327 s on 8 vCPUs (Intel Xeon).", "single points in r²SCAN, HSE06, DD-PBE0, HISS, with the search for lower states, in our DFT code (154 atoms): 104 s on one H100.", "single points in HSE06, with the search for lower states, in our DFT code (154 atoms): 38 s on one H100."]}